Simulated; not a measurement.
{"formula": "KSbH2Br8", "space_group": "P-1", "property": "orbital make-up of the electronic states", "method": {"name": "r²SCAN+rVV10, with Löwdin's projections of the states", "program": "our DFT code", "known_error": "In our tests on 61 crystals, our DFT code and VASP agreed within 0.05 eV on a centre and 1 point on a share nine times in ten, but another choice of orbitals often changes a share by 10 to 60% of itself, and typically moves a centre by 0.1 eV, or by 0.3 for an early metal's d and 0.7 for a metal's p."}, "notes": ["Our DFT code projects the states on free atoms' orbitals, made orthogonal by Löwdin's method, and our own script averages over energy, so counts and shares are approximate.", "A shell's centre is the mean energy of the middle 80% of its filled states, over all its element's atoms, and its marks are the means around their 10% and 90% points. Its count includes its share of the bonds, so a formally empty shell has one too.", "Energies are from the valence-band top, and states are counted down to −12 eV, or −17 for K 3p, Sb 5s, Sb 5p and Br 4p. A shell may have gaps between its marks, so its centre is a mean and needn't be a level. Weight in a distant band can pull a mark far out, and the centre too.", "The shares of the highest filled and the lowest empty state are means over any states that are degenerate with them. Those within 0.3 eV can differ, since a flatter band nearby can outweigh that state.", "The rest of the states lies in shells that aren't named, such as most elements' outer s, or in no orbital, as between the atoms. Most metals' empty p shells aren't projected on, so their neighbours' counts and shares take in part of that weight.", "These states are calculated without spin–orbit coupling, which would split Br 4p and Sb 5p.", "The remaining notes are on the crystal's structure and ground state.", "The gap of a halide in r²SCAN+rVV10 is typically 25 to 35% too narrow, by our tests."], "caution": "The crystal's structure or ground state is in some doubt; see the notes after the results.", "values": {"filled_shells": {"K 3p": {"electrons_per_atom": 6.0, "centre_eV": -12.15, "lower_mark_eV": -12.2, "upper_mark_eV": -12.1}, "Sb 5s": {"electrons_per_atom": 1.4, "centre_eV": -9.75, "lower_mark_eV": -15.0, "upper_mark_eV": -8.4}, "Sb 5p": {"electrons_per_atom": 2.4, "centre_eV": null, "lower_mark_eV": null, "upper_mark_eV": -3.6}, "H 1s": {"electrons_per_atom": 0.5, "centre_eV": -4.82, "lower_mark_eV": -5.1, "upper_mark_eV": -4.1}, "Br 4p": {"electrons_per_atom": 5.3, "centre_eV": -1.42, "lower_mark_eV": -4.2, "upper_mark_eV": -0.3}}, "shares_within_0.3_eV_of_the_valence_band_top_percent": {"Br 4p": 99, "the rest": 1}, "shares_within_0.3_eV_of_the_conduction_band_bottom_percent": {"Br 4p": 70, "Sb 5s": 27, "the rest": 3}, "shares_of_the_highest_filled_state_percent": {"Br 4p": 99, "the rest": 1}, "shares_of_the_lowest_empty_state_percent": {"Br 4p": 68, "Sb 5s": 27, "the rest": 5}}, "structure": {"cell": {"a": 6.719, "b": 6.806, "c": 8.98, "alpha": 116.05, "beta": 94.42, "gamma": 98.92}, "sites": [["K", "1a", 0, 0, 0], ["Sb", "1b", 0, 0, 0.5], ["H", "2i", 0.4573, 0.5142, 0.7789], ["Br", "2i", 0.0429, 0.6902, 0.2113], ["Br", "2i", 0.1786, 0.8091, 0.6469], ["Br", "2i", 0.3486, 0.2282, 0.5078], ["Br", "2i", 0.513, 0.7219, 0.9342]], "relaxed_in": "r²SCAN+rVV10", "starting_structure": "a calculated one from the Alexandria database"}, "ground_state": {"method": "r²SCAN+rVV10", "program": "our DFT code", "energy_above_hull_meV_per_atom": 19, "magnetic_order": "none"}, "notes_on_the_results": {"notes": ["Part of Sb 5p lies far down, among the s bands, which pull its lower mark down to −14.0 eV, and can pull its centre too, which comes out at −5.85 eV, so neither is given as a value.", "The highest energy at which K 3p holds most of the states is −12.06 eV, and the next band begins 3.45 eV above that.", "The remaining notes are on the crystal's structure and ground state.", "The crystal's relaxation moved far from the starting structure."]}, "run_times": {"this_property": ["Our DFT code, r²SCAN+rVV10 single point with density of states (12 atoms, 4×4×4 k-mesh, 567-point k-mesh for the density of states): 73 s on 16 vCPUs (Intel Xeon)."]}}